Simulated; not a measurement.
{"formula": "Zn0.5Mn0.5Se", "space_group": "F-43m", "property": "random alloy", "of": {"alloy": "Zn1-xMnxSe", "x": 0.5}, "method": {"name": "r²SCAN on a special quasirandom cell of 64 atoms, at 0 K and without the entropy of mixing; the gap is HSE06's without spin–orbit coupling, from that cell's highest filled level to its lowest empty one", "program": "The DFT code, and icet 4.0 for the arrangement", "known_error": "In our tests on eight chalcogenides of divalent manganese, HSE06 missed the measured gap by 0.3 eV on average, and was about 1 eV too narrow in the one oxide."}, "notes": ["The gap is that of one small arrangement, whose outermost levels may lie on a few atoms, so it can differ in a larger cell.", "The cell's spins were started in the antiferromagnetic order that was found for MnSe. No other start was tried, so a lower state may exist, and a real alloy's spins may be disordered. The mixing energy is taken from each end member's own lowest state, which for ZnSe has no moments.", "Without a U, r²SCAN's gap in a compound with moments on an open d shell can be several times too narrow, or missing.", "r²SCAN can choose the wrong magnetic order for an end member, or give one to a crystal that really has none.", "The distances are means over each shared site's 4 nearest atoms."], "caution": "Some of these results are doubtful; see the notes after them.", "values": {"band_gap_eV": 2.69, "mixing_energy_meV_per_atom": 11.8, "interaction_parameter_eV_per_shared_site": 0.094, "formation_energy_eV_per_atom": -0.884, "net_spin_moment_μB_per_atom": 0.0, "mean_sizes_of_spin_moments_in_atomic_spheres_μB": {"Mn": 4.25}, "density_g_per_cm3": 4.84, "volume_Å3_per_atom": 23.88, "volume_above_vegards_law_percent": 0.3, "mean_nearest_neighbour_distances_Å": {"Zn–Se": 2.46, "Mn–Se": 2.52}}, "structure": {"cell": {"a": 5.759}, "sites": [[{"Zn": 0.5, "Mn": 0.5}, "4a", 0, 0, 0], ["Se", "4c", 0.25, 0.25, 0.25]], "relaxed_in": "r²SCAN", "starting_structure": "one between the relaxed ZnSe and MnSe, both begun in the structure of ZnSe, which is a measured one from the Crystallography Open Database"}, "ground_state": {"method": "r²SCAN", "program": "dft", "energy_above_hull_meV_per_atom": 12}, "notes_on_the_results": {"notes": ["The structure is the supercell's average, in ZnSe's symmetry, and the atoms lie up to 0.09 Å from its sites. A learned potential took the relaxation's first steps, and DFT finished it.", "The formation energy is relative to antiferromagnetic δ-Mn (lower in r²SCAN than its usual form), hcp Zn and trigonal Se.", "The MnSe on the hull lies 40 meV per atom below its usual form, which is in space group Fm-3m (COD 1541251).", "Another structure of this formula, one from the Materials Project in space group R3m, lies 2 meV per atom above the crystal, which counts as a tie, and has nearly the same volume."]}, "run_times": {"this_property": ["r²SCAN single point, 2 runs (2 atoms): 5 s (6×6×6 k-mesh, spin-polarised) and 5 s (9×9×9 k-mesh) on 4 vCPUs (Intel Xeon).", "r²SCAN relaxation (2 atoms, 6×6×6 k-mesh, 4 steps): 4 s on 4 vCPUs (Intel Xeon).", "r²SCAN single point with band energies, 2 runs (2 atoms, 6×6×6 k-mesh): 4 s (bands at 51 k-points) and 4 s (bands at 2 k-points) on 4 vCPUs (Intel Xeon).", "The learned potential PET-OMat, first guess at the structure, which DFT may not use (2 atoms): 12 s on 4 vCPUs (AMD EPYC).", "r²SCAN single point, 12 runs (spin-polarised): from 5 s (2 atoms, 6×6×6 k-mesh) to 17 s (8 atoms, 256 k-points) on 4 vCPUs (AMD EPYC), summing to 92 s.", "r²SCAN single point (64 atoms, 36 k-points, spin-polarised): 4.1 min on 16 vCPUs (AMD EPYC).", "r²SCAN relaxation, 3 runs (spin-polarised): from 7 s (2 atoms, 7×7×7 k-mesh, 5 steps) to 15 s (8 atoms, 75 k-points, 4 steps) on 4 vCPUs (AMD EPYC), summing to 32 s.", "r²SCAN relaxation (64 atoms, 8 k-points, spin-polarised, 4 steps): 1.8 min on 16 vCPUs (AMD EPYC).", "r²SCAN single point with band energies, 5 runs (spin-polarised): from 11 s (8 atoms, 256 k-points, bands at 50 k-points) to 9.6 min (64 atoms, 36 k-points, bands at 61 k-points) on 16 vCPUs (AMD EPYC), summing to 24 min.", "r²SCAN single point with band energies (8 atoms, 256 k-points, bands at 20 k-points, spin-polarised): 18 s on 4 vCPUs (AMD EPYC).", "The learned potential PET-OMat, relaxations of the shaken end members, with the choice of their supercell (64 atoms): 28 s on 4 vCPUs (AMD EPYC).", "icet and the learned potential PET-OMat, search for a special quasirandom structure, and its relaxation to start DFT from (64 atoms): 65 s on 4 vCPUs (AMD EPYC).", "HSE06 single point (64 atoms, 2 k-points, spin-polarised): 65 s on 32 vCPUs (AMD EPYC).", "Together these used 8.9 vCPU-hours.", "Its runs, timed or not, include those on its pure end members."]}}